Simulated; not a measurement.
{"formula": "KCuHfS3", "space_group": "Cmcm", "property": "quasiparticle band gap", "method": {"name": "G₀W₀ from r²SCAN with the DFT code's correction for the incomplete basis, without phonons or spin–orbit coupling, but for the values that name the coupling", "program": "The DFT code, with the basis correction from", "known_error": "In our tests on 40 compounds of Cu, G₀W₀ from r²SCAN with the basis correction and the self-energy's diagonal alone missed 26 measured band gaps by 0.3 eV on average (by 14% in the median) and by 0.8 at worst, and was too wide in 6 and too narrow in 20. It lay from 0.19 eV below to 0.78 eV above the 14 measured optical gaps, which excitons can lower, and differed from them by 7% in the median. Spin–orbit coupling was included in those tests."}, "notes": ["For the gap with spin–orbit coupling, each band edge is moved as the coupling moves it in r²SCAN.", "Excitons absorb light below this gap: by some tens of meV in a covalent semiconductor, by up to several tenths of an eV in an oxide, and by 1 to 4 eV where molecular ions or separate groups, such as NO₂⁻ or VO₄³⁻, hold them.", "Coordinates of k are in the reciprocal axes of the conventional cell."], "structure": {"cell": {"a": 3.724, "b": 14.103, "c": 9.748}, "sites": [["K", "4c", 0, 0.2556, 0.25], ["Cu", "4c", 0, 0.5358, 0.25], ["Hf", "4a", 0, 0, 0], ["S", "4c", 0, 0.9378, 0.25], ["S", "8f", 0, 0.3794, 0.5517]], "relaxed_in": "r²SCAN", "starting_structure": "a calculated one from the Materials Project"}, "values": {"band_gap_eV": 1.94, "gap_type": "indirect, but nearly direct", "valence_top_at": "Γ", "conduction_bottom_at": "zone-boundary point k = (0, 1, 0)", "least_direct_gap_eV": 1.98, "least_direct_gap_at": "zone-boundary point k = (0, 1, 0)", "numerical_error_eV": 0.25, "quasiparticle_weight_at_valence_top": 0.72, "quasiparticle_weight_at_conduction_bottom": 0.77, "gap_between_the_same_states_in_r²SCAN_eV": 0.98, "gap_between_the_same_states_with_bare_exchange_eV": 9.4, "band_gap_with_spin_orbit_eV": 1.94, "least_direct_gap_with_spin_orbit_eV": 1.98}, "measured": ["Measured: band gap 1.7 eV (powder, diffuse reflectance).", "Measured: optical gap 1.7 eV (roughly, at an unstated temperature, by diffuse reflectance, on a powder)."], "ground_state": {"method": "r²SCAN", "program": "dft", "energy_above_hull_meV_per_atom": 0, "band_gap_eV": 0.98, "band_gap_with_spin_orbit_eV": 0.98, "magnetic_order": "none"}, "notes_on_the_results": {"notes": ["Other k-points, in another valley or along a flat band, lie so near an edge in energy that whether the gap is direct is too close to tell. Taken at face value, the valence band is 0.04 eV lower at the zone-boundary point k = (0, 1, 0) than at Γ, and the conduction band is 0.05 eV higher at Γ than at the zone-boundary point k = (0, 1, 0).", "On 60 k-points, with the screening and the empty bands cut off at 100 eV, G₀W₀'s gap is an unconverged 1.57 eV between the final edge states. Extrapolating the mesh, from 24 and 60 points, changes that by 0.00 eV. The DFT code's own correction for the incomplete basis, taken from two further runs on that finer mesh, one without it and one with it and with the program's own choice of bands and screening cutoff, changes it by +0.37 eV. The numerical error is about ±0.25 eV, mostly from the basis. The basis's share of that error isn't measured for this crystal, but is taken as 40% of the correction, and at least 0.25 eV.", "The compact d levels of Cu converge very slowly with the basis in GW, so where they form a band edge, the gap rests on the DFT code's correction for that basis, and may be off by a few tenths of an eV.", "Spin–orbit coupling changes r²SCAN's gap by under 0.02 eV.", "As is usual, this G₀W₀ takes only the self-energy's diagonal, and linearises the quasiparticle equation. The weights Z are from the runs without the basis correction.", "The DFT code gives the quasiparticle levels and their correction for the basis, and our own scripts extrapolate them in k-points and interpolate them onto a denser mesh of k-points."]}, "run_times": {"this_property": ["G₀W₀@r²SCAN quasiparticle energies with their ground state, 2 runs (12 atoms, 653 bands, 100 eV screening cutoff): 29 s (24 k-points) and 64 s (60 k-points) on 16 vCPUs (Intel Xeon).", "r²SCAN single point with band energies (12 atoms, 120 k-points, bands at 19 k-points): 16 s on 4 vCPUs (AMD EPYC).", "G₀W₀@r²SCAN quasiparticle energies without the basis correction, with their ground state (12 atoms, 60 k-points, 653 bands, 100 eV screening cutoff): 2.0 min on 4 vCPUs (Intel Xeon).", "G₀W₀@r²SCAN quasiparticle energies with the basis correction, with their ground state (12 atoms, 60 k-points, 408 bands, 100 eV screening cutoff): 2.0 min on 4 vCPUs (Intel Xeon).", "r²SCAN+SOC single point with band energies (12 atoms, 81 k-points, with a search for the band edges over many further k-points): 27 s on 16 vCPUs (Intel Xeon).", "Together these used 49 vCPU-minutes."]}}